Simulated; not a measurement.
{"step": "CoH* + H* → Co* + H2*", "face": "Co(0001)", "about": "Part of a network of reactions for the thermal atomic layer deposition of Co on itself. The slab was cut from the crystal at rev-vdW-DF2's lattice (a = 2.478, c = 4.003 Å), and is 6.0 Å thick, with its lowest 50% of atoms held. It's a magnet in rev-vdW-DF2, with up to 1.7 μB on an atom, and the learned potentials that proposed its structures take no spin. In rev-vdW-DF2's tests of this slab with Cl, CO and an adatom, a finer k-mesh than the energies' moved an energy of adsorption by up to 0.02 eV (1.2%), a wider cell (where the site was the same) by 0.01 eV (0.7%), and more held layers by 0.02 eV (0.9%), where the percentages are of those energies' mean size. r²SCAN+rVV10 makes the clean slab a stronger magnet than rev-vdW-DF2 does (1.80 μB an atom against 1.67), and can stand apart on it: counted from CH₄ and H₂, it puts a C atom 0.67 eV higher, against at most 0.13 on the pure metals without spin.", "method": "Plane-wave PAW DFT in our DFT code. rev-vdW-DF2 made the structures and vibrations, from starts that learned potentials proposed, and r²SCAN+rVV10, optB88-vdW and RPBE are single points on those structures. optB88-vdW is close kin to rev-vdW-DF2, so their agreement shows little, and RPBE has no dispersion, so it binds large fragments too weakly. A star marks what is adsorbed. Each fragment is alone in its cell on a clean face, where a film that grows is crowded and rough. Energies are electronic, with no zero-point energy unless they say so. The slab is Co64, with its lowest 32 atoms held, in a cell of 0.85 nm² by 22.5 Å, with a dipole correction. Its k-mesh is 2×2 shifted for structures and 3×3 shifted for energies, which are extrapolated from a Gaussian smearing of 0.2 eV. Each energy had a search for lower electronic states. rev-vdW-DF2's also tested for a magnet, and the other methods have spin only where it found one. Wavenumbers are with the slab held still, so by the reduced mass the stretch of a bond to one of its atoms is too low, by up to about half where that atom is much the lighter. Reactants and products are each at their lowest found, and apart, from runs that aren't among those timed here. For a metal complex that any cycle doses, a whole silane, H2, O2, O3 and N2O, that is only among the forms in which it lands from the gas. Atoms count as bonded within 1.22 times the sum of their covalent radii plus 0.1 Å, and hollows of different stacking aren't told apart.", "search": "The learned potential PET-MAD began 108 scans and 240 guesses with the bonds half made, and refined the lowest. Another learned potential climbed from 32 copies of the lowest tops. DFT tried 2 of the lowest paths, and a lower one may exist. Moves between sites and conformers are taken to be faster than the step. One calculator jumped between all these structures, which is the likely cause of any warning on its trajectory's energy. This is a second and harder search, whose top is given in place of the first one's.", "known_errors": ["Against 15 barriers of small molecules on Ru, Rh, Ir and NiAl, derived from measurements (three are those of functionals that match molecular beams, one of them RPBE), the mean absolute error was 0.41 eV (46% of the mean size) in rev-vdW-DF2, 0.50 (55%) in r²SCAN+rVV10, 0.35 (39%) in optB88-vdW and 0.16 (18%) in RPBE. On average rev-vdW-DF2 put the 7 from the gas 0.56 eV (77%) too low, the 5 splittings on the surface 0.29 eV (31%) too low and the 3 recombinations 0.28 eV (22%) too high. In rev-vdW-DF2, 29 differences between them of over 0.2 eV (0.87 on average) were 58% off, and 86% had the right sign. So rev-vdW-DF2 missed our pass mark (0.2 eV and 25%, with differences under 50% off and 85% right in sign). RPBE met it. Trends between faces are barely tested. No measured case had a halogen, a precursor or a large ligand, or was on Mo or a silicide.", "In all 26 whole reactions that were checked against tabulated enthalpies (of metal halides, carbonyls and RuO₄), all four methods put the way from the gaseous precursor to the film too far uphill, by a mean 1.6 to 1.9 eV a molecule (47% to 57% of the mean size). Their spread doesn't show this error, and how it's shared among the steps is unknown.", "A random 162 steps were searched again on PET-MAD alone, about three times as hard and from another seed. In rev-vdW-DF2 its top was over 0.1 eV lower (about 14% of a typical barrier) in 24, and that much higher in 11. Only 10 of the lower ones were converged saddles that lead to the products, and those were at most 0.5 eV lower.", "As a test of the program alone, VASP made r²SCAN+rVV10 single points on the same structures for 1099 steps of smaller fragments without spin. Its barriers differed from our DFT code's by a mean 0.004 eV (0.6% of their mean size), and by at most 0.03."], "outcome": "The top is a saddle that was converged on DFT's forces, with a negative curvature along its mode. DFT relaxations from its two sides gave the structures before and after it. Those could stop at 0.05 eV/Å, so either may be a shelf and no true minimum. It's the highest point of a path of several stages, not all of which DFT followed.", "top_above_the_reactants_eV": {"rev-vdW-DF2": 0.94, "r²SCAN+rVV10": 1.14, "optB88-vdW": 0.88, "RPBE": 0.86, "range": "0.28 eV, 29% of their mean size (0.26 eV without RPBE)"}, "reaction_energy_eV": {"rev-vdW-DF2": 0.51, "r²SCAN+rVV10": 0.6, "optB88-vdW": 0.48, "RPBE": 0.46, "range": "0.14 eV, 27% of their mean size (0.12 eV without RPBE)", "signs": "agree"}, "rates": {"about": "By transition-state theory, at kT/h over the highest in free energy of the top and the two sides, with no tunnelling, diffusion or count of equivalent paths. Where two fragments meet, a constant is per site, and is to be multiplied by both coverages. The adsorbate's atoms vibrate harmonically on a rigid slab, with imaginary modes and those under 50 cm⁻¹ raised to that, which understates the entropy of what is loosely bound.", "°C": [200, 300, 400], "forward": {"rev-vdW-DF2_zero_point_change_to_the_top_eV": -0.04, "rev-vdW-DF2_prefactor_over_the_top_at_300_°C_per_s": "2.7e+13", "log10_rate_constant_per_s": {"rev-vdW-DF2": [3.7, 5.5, 6.8], "r²SCAN+rVV10": [1.6, 3.8, 5.3], "optB88-vdW": [4.3, 6.0, 7.2], "RPBE": [4.6, 6.2, 7.4], "range": [3.0, 2.4, 2.1], "range_without_RPBE": [2.7, 2.2, 1.9]}}, "backward": {"rev-vdW-DF2_zero_point_change_to_the_top_eV": -0.07, "rev-vdW-DF2_prefactor_over_the_top_at_300_°C_per_s": "4.9e+12", "log10_rate_constant_per_s": {"rev-vdW-DF2": [8.9, 9.6, 10.0], "r²SCAN+rVV10": [7.7, 8.6, 9.2], "optB88-vdW": [9.0, 9.7, 10.2], "RPBE": [9.1, 9.8, 10.2], "range": [1.4, 1.2, 1.0], "range_without_RPBE": [1.3, 1.1, 1.0]}}}, "in_rev-vdW-DF2": {"apart": {"CoH*": "Co to 3 Co; H to 3 Co", "H*": "H to 3 Co", "Co*": "Co to 3 Co", "H2*": "H to 1 Co (×2)"}, "along_the_path": {"before": {"eV_against_the_top_on_the_structures_mesh": -0.78, "parting_Co1–H2_Å": 1.67, "forming_H2–H3_Å": 3.31, "bonded": "Co to 4 Co; H to 1 Co (×2)"}, "top": {"eV_against_the_top_on_the_structures_mesh": 0.0, "parting_Co1–H2_Å": 1.52, "forming_H2–H3_Å": 1.53, "bonded": "Co to 3 Co; H to 1 Co"}, "after": {"eV_against_the_top_on_the_structures_mesh": -0.37, "parting_Co1–H2_Å": 1.79, "forming_H2–H3_Å": 0.81, "bonded": "Co to 3 Co"}}, "at_the_top": {"bonds_to_the_slab_Å": {"Co1–Co(s)": [2.27, 2.27, 2.29], "H3–Co(s)": [1.8]}, "own_bonds_Å": {"Co1–H2": 1.52, "Co1–H3": 1.53}, "bader_charge_e": -0.04, "bader_charges_e": {"Co1": 0.24, "H2": -0.17, "H3": -0.11}, "work_function_eV": {"clean": 5.21, "with_it": 5.22}, "d_band_centre_of_the_bonded_atoms_when_clean_eV": -1.39, "moment_of_the_cell_μB": {"clean": 106.89, "with_it": 107.97}, "largest_move_of_a_slab_atom_Å": 0.1, "wavenumbers_cm-1": "399i 100 111 210 281 364 536 1619 1791", "structure_Å": "Co1 0.00 0.00 1.75; H2 0.56 -0.32 3.13; H3 1.32 -0.77 1.88; Co(s) -1.22 -0.79 0.00; Co(s) 1.36 -0.78 0.08; Co(s) 0.08 1.45 0.00"}}, "run_times": ["a search for a fragment's poses with the learned potential PET-MAD (66 atoms): 210 s on 16 vCPUs (AMD EPYC).", "a search for a step's saddles with the learned potential PET-MAD (67 atoms): 3,378 s on 16 vCPUs (Intel Xeon).", "rev-vdW-DF2 search for a saddle and its ends in our DFT code, with the learned potential PET-MAD choosing the steps (67 atoms): 2,981 s on 16 vCPUs (AMD EPYC).", "rev-vdW-DF2 relaxation of a slab in our DFT code (64 atoms): 82 s on 16 vCPUs (Intel Xeon).", "rev-vdW-DF2 single point on a slab in our DFT code, with a search for lower electronic states, 3 runs (64 to 67 atoms): 138 to 378 s each on 16 vCPUs (Intel Xeon).", "r²SCAN+rVV10 single point on a slab in our DFT code, with a search for lower electronic states, 2 runs (64 to 67 atoms): 241 to 826 s each on 16 vCPUs (AMD EPYC, Intel Xeon).", "optB88-vdW single point on a slab in our DFT code, with a search for lower electronic states, 2 runs (64 to 67 atoms): 277 to 378 s each on 16 vCPUs (Intel Xeon).", "RPBE single point on a slab in our DFT code, with a search for lower electronic states, 2 runs (64 to 67 atoms): 124 to 195 s each on 16 vCPUs (AMD EPYC, Intel Xeon).", "searches for saddles and their ends with a learned potential, and not DFT (67 atoms): 14 s on one shared H100.", "rev-vdW-DF2 force constants of an adsorbate by finite differences in our DFT code (67 atoms): 691 s on 16 vCPUs (Intel Xeon)."]}